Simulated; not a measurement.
{"material": "amorphous SiO₂/largely crystalline HfO₂ with an oxide layer of 75% Sr and 25% In", "family": "dipole layers between amorphous silica and largely crystalline hafnia", "design": {"dopant": "Sr", "codopant": "In", "share": 25}, "added_cations_1e14_per_cm2": {"In": 1.81, "Sr": 5.44}, "method": "Learned potentials made this structure. NEP89 quenched the two films, and PET-MAD relaxed them, and then, with every mass set to 25 u, melted the middle of the stack at 5000 K, held it at 3200 K for 4.5 ps, cooled it to 1400 K in 9 ps and then to 100 K, and relaxed it. r²SCAN at 500 eV (PAW, Γ point, dipole correction) then relaxed it for up to 12 steps, towards 0.12 eV/Å. Atoms tagged 0 stayed where the potentials put them, and those tagged 2 moved as one body. The undoped stacks' and crystalline oxides' values were calculated beforehand in the DFT code, with the same PAW files. A threshold shift is the vacuum step of a blank, which is the same stack with a layer of HfO₂, less this stack's.", "check_against_measurements": "This method missed its check: for six elements, differences between mean shifts were 0.32 V off, where 0.25 was allowed and predicting no change gives 0.44. That supports a large change's direction, and not its size. The other quantities are unchecked. No measured shift was compared for In. Measured with Sr alone, in other stacks: the most negative of five caps of unknown dose (Kirsch et al., Applied Physics Letters, 2008), whose shifts were 0.25 to 0.6 V in size (Sivasubramani et al., VLSI Symposium 2007).", "limits": "There is no silicon channel, gate metal or fixed charge, and the layer was put at the interface by hand. The potentials have no explicit long-range electrostatics. PET-MAD's energies favour large dipoles more than r²SCAN's do, so it probably exaggerates differences between layers. The slab's free faces can set its gap. The melt's height is fixed by an assumed volume for each oxide, which the added thickness mostly repeats.", "note": "This is one small glass. Its step scatters from glass to glass by 0.6 to 1.2 V, depending on the layer, so only the mean of many is a prediction. A state's shares are as the DFT code divides it among the atoms, and another division would give other shares.", "zero_of_the_shifts": "The blank only adds HfO₂ to HfO₂, which should shift nothing, yet its vacuum step lies 0.26 ± 0.05 V from that of the stack with no layer, for an unknown cause. So the zero of these shifts is unsure by about that much, and those from the blank were mostly more negative than the measured ones.", "threshold_shift_of_all_cells_V": {"mean": -1.067, "standard_error": 0.08, "cells": 127, "mean_from_the_stack_with_no_layer": -0.805}, "r2SCAN": {"vacuum_step_hafnia_less_silica_eV": 0.402, "slab_gap_eV": 3.248, "highest_filled_state_shares": {"O": 0.96, "Si": 0.0, "Hf": 0.04, "Sr": 0.0, "In": 0.0}, "lowest_empty_state_shares": {"O": 0.57, "Si": 0.07, "Hf": 0.06, "Sr": 0.04, "In": 0.26}, "threshold_shift_V": -1.772, "largest_force_left_eV_per_angstrom": 0.039, "dopants": {"In": {"effective_coordination_number": 4.39, "oxygen_bond_angstrom": 2.121, "share_of_its_oxygens_on_Si": 0.6, "share_of_its_oxygens_on_Hf": 0.4}, "Sr": {"effective_coordination_number": 5.29, "oxygen_bond_angstrom": 2.549, "share_of_its_oxygens_on_Si": 0.65, "share_of_its_oxygens_on_Hf": 0.38}}, "Si_O_Si_bridges": 39, "oxygens_on_one_Si": 18, "O_O_bonds": 0}, "structure_from_the_learned_potentials": {"cell_angstrom": [10.5, 10.5, 29.0], "elements": "O O Si O O O O Si Si O O Si O O O Si O O Si Si Si O O Si O O O Si O O Si Si O O O O O Si Si O O O Si Si O O Si O O Si O O O O O O O O O Si O Si Si O O O O Si Si O O Si Hf O O O Hf Hf O O O Hf O Hf O Hf Hf O O Hf Hf O O O O Hf O O O O Hf Hf O Hf Hf O O O O O O O O O Hf Hf Hf Hf O O O O O Hf O O Hf O O O O Hf O O O Hf Hf O O O Hf O O O Sr Sr Sr In O O O O O Sr In Sr Sr O O O O", "tags": "10001011101011000110110111110011001110110101000100010101111001010000100011221212111121222222212221121212211211221112122212211111111212221122122111111111111111111", "positions_angstrom": [[0.429, 2.496, 12.353], [0.514, 7.755, 7.983], [7.578, 5.099, 6.021], [5.448, 2.96, 7.376], [4.735, 9.864, 12.958], [6.96, 9.418, 5.804], [7.559, 7.528, 12.4], [5.164, 4.902, 10.648], [2.854, 0.408, 9.493], [1.35, 4.02, 5.437], [4.128, 0.866, 14.94], [0.034, 3.964, 6.421], [1.577, 1.069, 10.245], [7.316, 5.132, 16.364], [3.249, 5.728, 5.667], [6.077, 6.374, 8.275], [7.47, 6.648, 5.448], [9.886, 6.211, 9.739], [1.23, 1.166, 11.873], [3.808, 7.034, 6.431], [7.006, 4.781, 14.874], [6.316, 4.048, 11.426], [5.039, 7.69, 5.602], [2.212, 3.529, 16.749], [6.013, 6.099, 14.321], [2.781, 1.206, 12.479], [5.422, 1.61, 11.795], [6.788, 2.446, 11.494], [6.71, 7.757, 7.708], [0.316, 5.029, 7.613], [7.884, 0.58, 9.293], [4.04, 9.822, 14.513], [4.504, 6.445, 7.805], [2.979, 3.756, 7.508], [2.749, 3.891, 18.26], [3.914, 10.29, 10.596], [7.81, 7.978, 15.048], [4.164, 3.02, 8.332], [7.46, 6.966, 13.893], [0.231, 10.477, 12.312], [4.05, 3.232, 5.184], [1.979, 6.183, 9.549], [5.555, 2.891, 5.769], [2.038, 7.676, 13.67], [9.461, 0.794, 8.615], [3.743, 1.508, 8.741], [9.966, 0.881, 7.086], [7.882, 9.846, 10.303], [0.534, 10.145, 6.773], [2.902, 4.169, 5.917], [2.411, 9.718, 8.512], [6.008, 6.147, 9.885], [6.595, 4.036, 5.257], [7.446, 2.015, 10.028], [0.008, 2.388, 6.809], [1.482, 2.14, 16.547], [3.922, 5.627, 11.377], [1.225, 5.097, 11.884], [2.86, 6.552, 14.528], [0.559, 6.25, 8.624], [9.084, 4.483, 5.856], [4.193, 0.586, 12.022], [1.488, 8.949, 7.427], [4.515, 3.861, 9.629], [8.576, 0.774, 6.276], [6.12, 1.372, 5.594], [6.996, 5.216, 7.557], [7.029, 0.372, 6.53], [2.294, 6.046, 11.187], [2.605, 8.134, 6.541], [6.599, 0.377, 8.155], [6.583, 7.89, 6.084], [10.114, 1.465, 16.749], [2.948, 7.378, 18.091], [6.514, 5.518, 23.808], [1.595, 0.27, 22.002], [4.236, 3.635, 19.653], [2.706, 9.017, 22.283], [9.699, 0.15, 15.248], [9.372, 3.768, 21.803], [8.368, 0.674, 17.924], [1.685, 5.764, 18.459], [2.564, 9.156, 14.196], [9.498, 3.678, 19.743], [4.072, 2.02, 23.772], [1.699, 9.074, 18.582], [0.12, 0.266, 23.389], [4.125, 0.27, 21.808], [9.321, 2.019, 23.763], [2.709, 2.019, 22.292], [7.956, 5.517, 22.28], [9.319, 5.522, 23.759], [6.516, 9.013, 23.808], [3.027, 2.033, 20.227], [1.263, 2.018, 23.816], [5.371, 0.264, 23.392], [4.123, 3.767, 21.808], [0.153, 5.347, 19.622], [3.472, 3.657, 15.754], [6.842, 3.765, 22.001], [4.417, 7.28, 19.562], [5.369, 7.264, 23.386], [5.467, 3.503, 17.819], [5.37, 3.766, 23.393], [7.958, 2.017, 22.285], [8.186, 5.575, 20.139], [2.934, 5.598, 20.116], [1.592, 3.768, 22.002], [0.288, 9.092, 20.033], [2.968, 8.957, 20.223], [9.37, 7.266, 21.796], [6.842, 0.266, 21.998], [8.206, 1.939, 20.22], [5.458, 5.457, 19.728], [4.173, 0.228, 19.696], [0.117, 3.767, 23.391], [6.933, 2.075, 18.475], [2.706, 5.519, 22.286], [1.262, 5.52, 23.81], [9.374, 0.271, 21.801], [8.163, 7.194, 18.1], [4.12, 7.265, 21.802], [6.515, 2.014, 23.812], [5.023, 2.393, 15.899], [8.123, 3.726, 18.303], [10.414, 2.122, 18.919], [9.52, 0.189, 19.609], [5.481, 1.868, 19.809], [8.015, 2.352, 12.5], [5.94, 1.045, 17.042], [5.364, 9.063, 19.342], [0.117, 7.267, 23.383], [8.277, 9.078, 20.078], [1.589, 7.268, 21.991], [4.072, 9.015, 23.758], [7.956, 9.016, 22.278], [6.981, 5.541, 18.295], [0.455, 7.45, 13.899], [6.84, 7.267, 21.99], [1.264, 9.014, 23.808], [9.435, 7.349, 19.638], [9.321, 9.018, 23.753], [4.071, 5.52, 23.763], [5.427, 6.816, 17.573], [9.788, 8.328, 11.506], [9.686, 4.114, 10.932], [5.953, 8.562, 11.029], [4.46, 6.826, 15.769], [6.285, 3.362, 14.683], [0.203, 10.181, 17.739], [9.614, 2.814, 15.268], [4.869, 8.841, 15.465], [2.28, 7.514, 12.002], [6.694, 9.114, 17.228], [9.493, 1.437, 13.669], [0.419, 4.755, 14.291], [9.942, 8.386, 15.949], [8.258, 5.418, 13.935], [3.031, 10.498, 18.138], [0.423, 7.392, 18.083], [1.24, 4.861, 16.622]]}, "structure_after_r2SCAN": {"cell_angstrom": [10.5, 10.5, 29.0], "elements": "O O Si O O O O Si Si O O Si O O O Si O O Si Si Si O O Si O O O Si O O Si Si O O O O O Si Si O O O Si Si O O Si O O Si O O O O O O O O O Si O Si Si O O O O Si Si O O Si Hf O O O Hf Hf O O O Hf O Hf O Hf Hf O O Hf Hf O O O O Hf O O O O Hf Hf O Hf Hf O O O O O O O O O Hf Hf Hf Hf O O O O O Hf O O Hf O O O O Hf O O O Hf Hf O O O Hf O O O Sr Sr Sr In O O O O O Sr In Sr Sr O O O O", "tags": "10001011101011000110110111110011001110110101000100010101111001010000100011221212111121222222212221121212211211221112122212211111111212221122122111111111111111111", "positions_angstrom": [[0.508, 2.527, 12.312], [0.514, 7.755, 7.983], [7.578, 5.099, 6.021], [5.448, 2.96, 7.376], [4.82, 9.76, 12.837], [6.96, 9.418, 5.804], [7.684, 7.38, 12.149], [5.209, 4.877, 10.64], [2.879, 0.4, 9.488], [1.35, 4.02, 5.437], [4.332, 0.721, 14.822], [0.034, 3.964, 6.421], [1.617, 1.097, 10.205], [7.744, 4.923, 16.048], [3.249, 5.728, 5.667], [6.077, 6.374, 8.275], [7.47, 6.648, 5.448], [9.911, 6.233, 9.75], [1.295, 1.2, 11.826], [3.808, 7.034, 6.431], [7.281, 4.605, 14.593], [6.364, 4.022, 11.405], [5.039, 7.69, 5.602], [2.589, 3.348, 16.445], [6.259, 5.92, 14.129], [2.844, 1.181, 12.441], [5.475, 1.569, 11.782], [6.824, 2.412, 11.448], [6.71, 7.757, 7.708], [0.316, 5.029, 7.613], [7.893, 0.597, 9.281], [4.211, 9.677, 14.423], [4.504, 6.445, 7.805], [2.979, 3.756, 7.508], [3.118, 3.646, 17.968], [3.95, 10.267, 10.554], [8.085, 7.802, 14.761], [4.164, 3.02, 8.332], [7.656, 6.796, 13.633], [0.305, 10.49, 12.222], [4.05, 3.232, 5.184], [2.02, 6.193, 9.466], [5.555, 2.891, 5.769], [2.2, 7.59, 13.545], [9.461, 0.794, 8.615], [3.743, 1.508, 8.741], [9.966, 0.881, 7.086], [7.91, 9.877, 10.3], [0.534, 10.145, 6.773], [2.902, 4.169, 5.917], [2.411, 9.718, 8.512], [6.041, 6.122, 9.868], [6.595, 4.036, 5.257], [7.41, 2.033, 9.948], [0.008, 2.388, 6.809], [1.838, 1.987, 16.142], [3.968, 5.617, 11.33], [1.292, 5.116, 11.792], [3.069, 6.435, 14.295], [0.559, 6.25, 8.624], [9.084, 4.483, 5.856], [4.247, 0.537, 11.994], [1.488, 8.949, 7.427], [4.545, 3.847, 9.622], [8.576, 0.774, 6.276], [6.12, 1.372, 5.594], [6.996, 5.216, 7.557], [7.029, 0.372, 6.53], [2.36, 6.054, 11.094], [2.605, 8.134, 6.541], [6.599, 0.377, 8.155], [6.583, 7.89, 6.084], [10.488, 1.289, 16.516], [3.381, 7.123, 17.715], [6.937, 5.281, 23.501], [2.018, 0.033, 21.695], [4.628, 3.383, 19.35], [3.129, 8.78, 21.977], [9.867, -0.013, 15.058], [9.795, 3.531, 21.496], [8.754, 0.402, 17.678], [2.079, 5.536, 18.186], [2.707, 9.047, 14.147], [9.862, 3.478, 19.441], [4.494, 1.783, 23.465], [2.111, 8.848, 18.264], [0.542, 0.03, 23.082], [4.548, 0.034, 21.501], [9.743, 1.782, 23.456], [3.132, 1.783, 21.986], [8.379, 5.28, 21.973], [9.742, 5.286, 23.452], [6.938, 8.776, 23.502], [3.439, 1.788, 19.903], [1.686, 1.781, 23.509], [5.793, 0.027, 23.086], [4.545, 3.53, 21.502], [0.553, 5.126, 19.337], [3.849, 3.565, 15.467], [7.264, 3.528, 21.694], [4.836, 7.032, 19.271], [5.792, 7.028, 23.079], [5.801, 3.234, 17.505], [5.793, 3.529, 23.087], [8.38, 1.78, 21.979], [8.598, 5.362, 19.815], [3.355, 5.382, 19.798], [2.015, 3.531, 21.696], [0.714, 8.867, 19.732], [3.372, 8.702, 19.896], [9.792, 7.03, 21.49], [7.265, 0.029, 21.692], [8.63, 1.718, 19.911], [5.878, 5.211, 19.406], [4.583, -0.024, 19.401], [0.54, 3.531, 23.085], [7.346, 1.824, 18.167], [3.129, 5.282, 21.979], [1.684, 5.283, 23.503], [9.796, 0.034, 21.494], [8.594, 7.002, 17.783], [4.543, 7.028, 21.495], [6.937, 1.777, 23.505], [5.373, 2.23, 15.676], [8.461, 3.509, 18.014], [10.795, 1.964, 18.56], [9.923, -0.057, 19.337], [5.893, 1.604, 19.487], [8.108, 2.276, 12.372], [6.412, 0.846, 16.655], [5.777, 8.814, 19.053], [0.54, 7.03, 23.077], [8.698, 8.848, 19.778], [2.011, 7.031, 21.685], [4.495, 8.778, 23.452], [8.379, 8.779, 21.971], [7.404, 5.359, 17.981], [0.625, 7.344, 13.759], [7.263, 7.03, 21.684], [1.686, 8.777, 23.502], [9.854, 7.127, 19.346], [9.744, 8.781, 23.447], [4.493, 5.283, 23.457], [5.847, 6.602, 17.278], [9.913, 8.325, 11.477], [9.564, 4.294, 11.16], [6.034, 8.554, 10.961], [4.628, 6.63, 15.621], [6.563, 3.19, 14.398], [0.628, 9.994, 17.456], [9.823, 2.676, 15.148], [5.085, 8.639, 15.26], [2.385, 7.536, 11.863], [7.019, 8.916, 16.897], [9.552, 1.341, 13.56], [0.696, 4.57, 14.156], [10.176, 8.233, 15.792], [8.47, 5.24, 13.557], [3.474, 10.245, 17.812], [0.842, 7.175, 17.803], [1.599, 4.666, 16.376]]}, "run_times": ["melt and quench of 2 cells with the learned potential PET-MAD, 64 runs (161 atoms): 3,834 to 8,552 s each on 4 vCPUs (AMD EPYC).", "r²SCAN relaxation, 128 runs (161 atoms): 103 to 1,333 s each on 16 vCPUs (AMD EPYC, Intel Xeon).", "HSE06 single point, 4 runs (161 atoms): 414 to 574 s each on 16 vCPUs (AMD EPYC)."]}